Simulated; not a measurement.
{"formula": "C14H17ClN2", "space_group": "P-1", "property": "effective masses", "method": {"name": "r²SCAN+rVV10 without spin–orbit coupling or phonons, as the bare bands' conductivity masses, averaged over each edge's carriers at 300 K", "program": "The DFT code and BoltzTraP2 26.3.1"}, "notes": ["A carrier's mass is the harmonic mean over directions.", "The distance to the next band is the least at one k-point, among the states within 0.1 eV of the edge.", "A density-of-states mass gives the effective density of states at 300 K, and can lie under the conductivity mass where a band isn't parabolic.", "Values are capped at 50 mₑ. A heavier mass is only rough, and the interpolation's noise can make it far too light.", "Coordinates of k are in the reciprocal axes of the conventional cell.", "The remaining notes are on the crystal's structure and ground state.", "In a crystal of molecules, the gap in r²SCAN+rVV10 was typically 35 to 45% narrower than by G₀W₀ in our tests."], "caution": "Some of these results are doubtful; see the notes after them.", "structure": {"cell": {"a": 5.611, "b": 9.736, "c": 11.636, "alpha": 77.73, "beta": 78.07, "gamma": 83.34}, "sites": [["C", "2i", 0.0386, 0.3478, 0.3783], ["C", "2i", 0.0496, 0.1483, 0.1024], ["C", "2i", 0.0522, 0.2156, 0.3479], ["C", "2i", 0.0597, 0.1762, 0.9694], ["C", "2i", 0.0781, 0.2225, 0.7224], ["C", "2i", 0.1419, 0.8699, 0.6041], ["C", "2i", 0.1325, 0.7359, 0.2028], ["C", "2i", 0.1409, 0.7588, 0.0797], ["C", "2i", 0.1669, 0.6054, 0.5467], ["C", "2i", 0.2707, 0.1354, 0.8936], ["C", "2i", 0.2797, 0.1586, 0.7711], ["C", "2i", 0.2689, 0.17, 0.2602], ["C", "2i", 0.3458, 0.8235, 0.5278], ["C", "2i", 0.359, 0.6908, 0.4992], ["H", "2i", 0.0367, 0.4029, 0.1367], ["H", "2i", 0.0782, 0.0351, 0.1363], ["H", "2i", 0.0843, 0.2403, 0.6265], ["H", "2i", 0.1307, 0.8151, 0.852], ["H", "2i", 0.1313, 0.9734, 0.6266], ["H", "2i", 0.1902, 0.4144, 0.3423], ["H", "2i", 0.1774, 0.5019, 0.5251], ["H", "2i", 0.2411, 0.3953, 0.008], ["H", "2i", 0.2908, 0.6847, 0.2389], ["H", "2i", 0.3054, 0.7267, 0.0211], ["H", "2i", 0.2989, 0.0553, 0.2764], ["H", "2i", 0.3475, 0.4076, 0.1283], ["H", "2i", 0.4289, 0.0864, 0.9309], ["H", "2i", 0.4455, 0.1278, 0.7131], ["H", "2i", 0.4336, 0.2136, 0.2692], ["H", "2i", 0.4965, 0.8902, 0.4912], ["H", "2i", 0.5165, 0.6544, 0.439], ["N", "2i", 0.2115, 0.3634, 0.1011], ["N", "2i", 0.2486, 0.2116, 0.1325], ["Cl", "2i", 0.3485, 0.5209, 0.8362]], "relaxed_in": "r²SCAN+rVV10", "starting_structure": "a measured one from the Crystallography Open Database"}, "values": {"electron_mass_mₑ": 2.6, "electron_masses_by_direction_mₑ": {"at 12° from the normal to the bc plane": 1.6, "at 8° from c": 2.3, "at 8° from the normal to the ac plane": 12}, "electron_density_of_states_mass_mₑ": 2.7, "effective_density_of_conduction_states_at_300_K_per_cm3": 1.1e+20, "conduction_bottom_at": "Γ", "distance_to_the_next_conduction_band_eV": 0.12, "hole_mass_mₑ": 9.4, "hole_masses_by_direction_mₑ": {"at 3° from a": 5.5, "at 4° from b": 8.2, "normal to the ab plane": "over 50"}, "hole_density_of_states_mass_mₑ": 5.9, "effective_density_of_valence_states_at_300_K_per_cm3": 3.6e+20, "valence_top_at": "zone-boundary point k = (0.5, 0.5, 0)", "distance_to_the_next_valence_band_eV": 0.03}, "ground_state": {"method": "r²SCAN+rVV10", "program": "dft", "energy_above_hull_meV_per_atom": 177, "magnetic_order": "none"}, "notes_on_the_results": {"notes": ["Holes, whose edge lies at the zone-boundary point k = (0.5, 0.5, 0): 5.53 mₑ at 3° from a, 8.17 at 4° from b and 60 normal to the ab plane, with a harmonic mean of 9.37. Their density-of-states mass, with all bands and valleys, is 5.86 mₑ. At the edge's own wavevector, the next band lies 0.14 eV lower. Among the states within 0.1 eV of the edge, that vertical distance falls to about 0.03 eV."], "on_the_method": {"known_error": "We have no test on crystals of molecules or on bands as narrow as its holes', whose masses depend strongly on the functional, and whose real carriers often hop as small polarons."}}, "run_times": {"this_property": ["r²SCAN+rVV10 single point with band energies, 5 runs (68 atoms, 16 k-points): from 16 s (bands at 73 k-points) to 70 s (bands at 299 k-points) on 16 vCPUs, summing to 3.5 min.", "BoltzTraP2, band interpolation and Boltzmann transport (68 atoms, 10 bands, 382 irreducible k-points): 4 s on 4 vCPUs (Intel Xeon).", "Together these used 57 vCPU-minutes."]}}